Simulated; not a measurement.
{"molecule": "HfCpMe", "what": "How (cyclopentadienyl)(methyl)hafnium ionises, takes up an electron and breaks into ions, in the gas", "formula": "C6H8Hf", "ligands": {"Cp": "cyclopentadienyl", "Me": "methyl"}, "about": "Each species is calculated as one molecule in vacuum, in its lowest form found. Molecules are chosen to fill series, and some have never been made.", "series": ["The ions of MCpMe, in the gas", "The ions of HfMeX, in the gas", "The ions of HfCpX, in the gas", "The ions of HfCpₙMe, in the gas", "The ions of HfCp₂₋ₙMeₙ, in the gas", "The ions of HfCpMeₙ, in the gas", "Ions by the loss of Cp from MCpMe, in the gas", "Ions by the loss of X from HfMeX, in the gas", "Ions by the loss of Cp from HfCpX, in the gas", "Ions by the loss of Cp from HfCpMeₙ, in the gas", "Ions by the loss of Me from MCpMe, in the gas", "Ions by the loss of Me from HfMeX, in the gas", "Ions by the loss of X from HfCpX, in the gas", "Ions by the loss of Me from HfCpₙMe, in the gas", "Ions by the loss of Me from HfCpMeₙ, in the gas"], "method": {"program": "PySCF 2.15.1, with density fitting. Our own code converges most of its orbitals, by direct minimisation, moves the atoms, and does some of its sums in a faster order.", "structures": "Relaxed in ωB97X-D3(BJ) and def2-TZVP (def2-SVP on C and H past 12 atoms), with core potentials beyond Kr, and with diffuse s and p functions for an anion. Differences of its forces gave the harmonic vibrations. Hirshfeld's charges and spins rest on spherical, spin-restricted Hartree–Fock atoms in their ground configurations, with fractional fillings.", "search": "A neutral's shapes, conformers and spins were searched with the learned potential OrbMol-v2, and then with DFT. Each ion was relaxed in its likely spins, first in def2-SVP, from the neutral's structure, from forms that the potential proposed and, with up to 8 atoms, from stretched and bent ones. It's the lowest form that any start reached, even if its bonds changed. Other isomers weren't searched for, and may lie lower.", "energies": "Differences of single points on those structures, with all electrons and scalar relativity (X2C), in x2c-TZVPPall with diffuse s, p and d functions (on H, x2c-TZVPall with a diffuse s). Each electronic state is the lowest found in ωB97X-D3(BJ), and the other methods start from it. Open shells are unrestricted, and so is a singlet where that was found to lower it. The main method is ωB97M-V, whose VV10 term is added after convergence, and B2GP-PLYP is a double hybrid. Each species has the spin that is lowest in ωB97M-V, unless all three other functionals put another lower. PBE0, and r²SCAN more so, tend to spread a hole or an extra electron too widely, which makes such ions too stable. An anion counts only if it holds its electron, in ωB97M-V and at its own structure, since the energy of one that doesn't depends on the basis.", "CCSD(T)": "On BHandHLYP's determinant of the same state, in x2c-QZVPPall with diffuse s to f functions (on H, x2c-TZVPPall with diffuse s and p). The empty orbitals are cut to the natural ones with fillings over about 10⁻⁴, and MP2 adds the rest. The valence is correlated, with the outer core of groups 1 to 12 and the filled d shell of groups 13 and 14. It isn't extrapolated to a complete basis.", "shared_terms": "Every method's value includes the same spin–orbit shift, from two-component X2C with Boettger's screening, in a split-valence basis, with 30% exact and 70% non-collinear Slater exchange, whose spin part is scaled where a transition metal's spin would otherwise change. In tests that scaling itself lowered a state by up to 0.14 eV (2% of an ionisation energy), and which states had it isn't recorded. The shift can also miss much of a degenerate level's lowering, which matters most in small radicals of heavy metals. Adiabatic values and thresholds are for 0 K, with the same unscaled zero-point energies. Vertical ones have none. An affinity is positive where the anion lies below the neutral.", "neutrals_whose_search_was_refined_in_PBE0-D3(BJ)_in_dft": ["HfMe", "Cp", "CH3"]}, "checks_against_measurements": ["On 24 measured vertical ionisation energies of transition metals' compounds (d⁰ and d¹⁰ halides and oxides, metallocenes and two carbonyls), ωB97M-V is off by a mean of 0.22 eV (2.3%), which passes the limit of 5% that was set beforehand, as do its trends. It had no case like this one, so this counts as unchecked.", "On 23 measured adiabatic ionisation energies of transition metals' compounds (small oxides, carbonyls, Cp compounds and three monofluorides), ωB97M-V is off by a mean of 0.22 eV (2.9%), which passes the limit of 5% that was set beforehand, as do its trends. It had no case like this one, so this counts as unchecked.", "On 36 measured adiabatic electron affinities of transition metals' compounds (mostly oxides and carbonyls, with only two halides), ωB97M-V is off by a mean of 0.20 eV (9.8%), which passes the limit of 12% that was set beforehand, as do its trends. It had no case like this one, so this counts as unchecked.", "On 14 measured vertical detachment energies (two thirds of them of metal halides' closed-shell anions), ωB97M-V is off by a mean of 0.13 eV (2.7%), but that is too few to judge. It gave no value for 1 more. Its mean signed error is -2.0%, and its largest is 0.22 eV. Its differences between related molecules are 17% off, and 5 of the 5 that are clearly not zero have the right sign. The other methods' mean errors are PBE0-D3(BJ) 11.1% on 14, r²SCAN-D4 15.0% on 14, B2GP-PLYP-D3(BJ) 5.4% on 14, CCSD(T) 1.2% on 14.", "On 16 measured thresholds of dissociative ionisation (of halomethanes, three hydrides and three carbonyls), ωB97M-V is off by a mean of 0.25 eV (2.1%), which passes the limit of 3% that was set beforehand, as do its trends. It had no case like this one, so this counts as unchecked.", "Vertical affinities and the other thresholds have no check of their own."], "check_of_the_search": "120 of these molecules, of up to 25 atoms, were drawn at random and calculated again from other starts, with twice the search. Of 63 main-group ones, 59 kept their ionisation energies and adiabatic affinity within 0.05 eV (about 0.5% of an ionisation energy), and in 1 a value changed by over 0.2 eV or only one search found the ion. Of 57 with a transition metal, 54 kept their ionisation energies and adiabatic affinity within 0.05 eV (about 0.5% of an ionisation energy), and in none a value changed by over 0.2 eV or only one search found the ion.", "check_in_a_second_code": "Psi4 1.11 repeated ωB97M-V's single points for 56 small molecules drawn at random, from its own first guess and with no search for the electronic state. Of 99 adiabatic ionisation energies and affinities, 88 agree within 0.02 eV (about 0.2% of an ionisation energy, or 1% of an affinity), and 9 differ by over 0.1 eV. In 8 of those Psi4's total energies are the higher, as they would be if it stopped in a higher state. The median difference is 0.3 meV. ", "doubts": ["Some of these results are doubtful; see the notes after them."], "ionisation": {"vertical_ionisation_energy": {"eV": {"ωB97M-V": 6.44, "PBE0-D3(BJ)": 6.37, "r²SCAN-D4": 6.49, "B2GP-PLYP-D3(BJ)": 6.3, "CCSD(T)": 6.41}, "agreement": "They agree on its sign, and span 0.19 eV (3% of ωB97M-V's).", "of_which_eV": {"spin–orbit": 0.09}}, "adiabatic_ionisation_energy": {"eV": {"ωB97M-V": 6.09, "PBE0-D3(BJ)": 5.91, "r²SCAN-D4": 5.92, "B2GP-PLYP-D3(BJ)": 5.97, "CCSD(T)": 6.1}, "agreement": "They agree on its sign, and span 0.19 eV (3% of ωB97M-V's).", "of_which_eV": {"zero-point": 0.06, "spin–orbit": 0.05}}, "the_ion's_relaxation_from_the_neutral's_structure_in_ωB97M-V_eV": -0.36, "the_orbital_that_is_emptied_in_ωB97M-V": {"percent_on": {"Hf 5d": 52, "Hf 6s": 42}, "rms_radius_Å": 1.8, "note": "One of the two states is a broken-symmetry singlet, which can make this orbital too local.", "without_that_electron_it_is_a": "doublet"}}, "attachment": {"vertical_electron_affinity": {"eV": {"ωB97M-V": 0.31, "PBE0-D3(BJ)": 0.37, "r²SCAN-D4": 0.44, "B2GP-PLYP-D3(BJ)": 0.38, "CCSD(T)": 0.53}, "agreement": "They agree on its sign, and span 0.22 eV (71% of ωB97M-V's).", "of_which_eV": {"spin–orbit": 0.02}}, "adiabatic_electron_affinity": {"eV": {"ωB97M-V": 0.34, "PBE0-D3(BJ)": 0.4, "r²SCAN-D4": 0.46, "B2GP-PLYP-D3(BJ)": 0.42, "CCSD(T)": 0.57}, "agreement": "They agree on its sign, and span 0.23 eV (68% of ωB97M-V's).", "of_which_eV": {"zero-point": 0.05, "spin–orbit": -0.02}}, "anion's_vertical_detachment_energy": {"eV": {"ωB97M-V": 0.36, "PBE0-D3(BJ)": 0.4, "r²SCAN-D4": 0.45, "B2GP-PLYP-D3(BJ)": 0.42, "CCSD(T)": 0.56}, "agreement": "They agree on its sign, and span 0.20 eV (56% of ωB97M-V's).", "of_which_eV": {"spin–orbit": -0.01}}, "the_ion's_relaxation_from_the_neutral's_structure_in_ωB97M-V_eV": -0.01, "the_extra_electron's_orbital_in_the_relaxed_anion_in_ωB97M-V": {"percent_on": {"Hf 5d": 76, "C 2p": 12, "Hf 6s": 7}, "rms_radius_Å": 1.9, "note": "One of the two states is a broken-symmetry singlet, which can make this orbital too local.", "without_that_electron_it_is_a": "singlet"}}, "breaking": {"a_threshold_is": "The least energy that an electron has to bring, for two parts at rest in their lowest forms. An ion can appear later than that, since no barrier or rate of breaking is calculated, and attachment happens only at the molecule's resonances, which aren't calculated either. A negative threshold means that the step gives out energy. To break a bond into neutrals or an ion pair, an electron usually has to excite the molecule first, which can take several eV more than the energy given. Only the breaks that are listed were calculated, and another, such as one within a ligand or the loss of H2 or HX, may need less.", "breaks": [{"parts": [{"species": "HfMe", "name": "methylhafnium", "spins": {"HfMe": "doublet", "HfMe⁺": "singlet", "HfMe⁻": "triplet"}, "in_ωB97M-V_eV": {"adiabatic ionisation energy": 6.37, "adiabatic electron affinity": -0.02}}, {"species": "Cp", "name": "cyclopentadienyl radical", "spins": {"Cp": "doublet", "Cp⁺": "triplet", "Cp⁻": "singlet"}, "in_ωB97M-V_eV": {"adiabatic ionisation energy": 8.32, "adiabatic electron affinity": 1.78}}], "thresholds": [{"bond dissociation energy at 0 K": "HfCpMe → HfMe + Cp", "eV": {"ωB97M-V": 4.36, "PBE0-D3(BJ)": 4.38, "r²SCAN-D4": 4.36, "B2GP-PLYP-D3(BJ)": 4.47, "CCSD(T)": 4.35}, "agreement": "They agree on its sign, and span 0.12 eV (3% of ωB97M-V's).", "of_which_eV": {"zero-point": -0.17, "spin–orbit": -0.09}}, {"dissociative ionisation": "e⁻ + HfCpMe → HfMe⁺ + Cp + 2 e⁻", "eV": {"ωB97M-V": 10.74, "PBE0-D3(BJ)": 10.72, "r²SCAN-D4": 10.67, "B2GP-PLYP-D3(BJ)": 10.84, "CCSD(T)": 10.82}, "agreement": "They agree on its sign, and span 0.17 eV (2% of ωB97M-V's).", "of_which_eV": {"zero-point": -0.15, "spin–orbit": 0.0}, "dissociation_energy_of_HfCpMe⁺_into_these_in_ωB97M-V_eV": 4.64}, {"dissociative ionisation": "e⁻ + HfCpMe → HfMe + Cp⁺ + 2 e⁻", "eV": {"ωB97M-V": 12.68, "PBE0-D3(BJ)": 12.62, "r²SCAN-D4": 12.56, "B2GP-PLYP-D3(BJ)": 12.65, "CCSD(T)": 12.74}, "agreement": "They agree on its sign, and span 0.18 eV (1% of ωB97M-V's).", "of_which_eV": {"zero-point": -0.09, "spin–orbit": -0.09}, "dissociation_energy_of_HfCpMe⁺_into_these_in_ωB97M-V_eV": 6.59}, {"dissociative attachment": "e⁻ + HfCpMe → HfMe⁻ + Cp", "eV": {"ωB97M-V": 4.39, "PBE0-D3(BJ)": 4.17, "r²SCAN-D4": 4.07, "B2GP-PLYP-D3(BJ)": 4.44, "CCSD(T)": 4.23}, "agreement": "They agree on its sign, and span 0.37 eV (8% of ωB97M-V's).", "of_which_eV": {"zero-point": -0.19, "spin–orbit": -0.03}, "dissociation_energy_of_HfCpMe⁻_into_these_in_ωB97M-V_eV": 4.73}, {"dissociative attachment": "e⁻ + HfCpMe → HfMe + Cp⁻", "eV": {"ωB97M-V": 2.58, "PBE0-D3(BJ)": 2.65, "r²SCAN-D4": 2.67, "B2GP-PLYP-D3(BJ)": 2.63, "CCSD(T)": 2.53}, "agreement": "They agree on its sign, and span 0.14 eV (5% of ωB97M-V's).", "of_which_eV": {"zero-point": -0.17, "spin–orbit": -0.09}, "dissociation_energy_of_HfCpMe⁻_into_these_in_ωB97M-V_eV": 2.92}, {"ion pair": "e⁻ + HfCpMe → HfMe⁺ + Cp⁻ + e⁻", "eV": {"ωB97M-V": 8.95, "PBE0-D3(BJ)": 8.99, "r²SCAN-D4": 8.98, "B2GP-PLYP-D3(BJ)": 9.01, "CCSD(T)": 9.0}, "agreement": "They agree on its sign, and span 0.06 eV (1% of ωB97M-V's).", "of_which_eV": {"zero-point": -0.14, "spin–orbit": 0.0}}]}, {"parts": [{"species": "HfCp", "name": "(cyclopentadienyl)hafnium", "spins": {"HfCp": "doublet", "HfCp⁺": "singlet", "HfCp⁻": "triplet"}, "in_ωB97M-V_eV": {"adiabatic ionisation energy": 5.97, "adiabatic electron affinity": 0.23}}, {"species": "CH3", "name": "methyl radical", "spins": {"CH3": "doublet", "CH3⁺": "singlet", "CH3⁻": "singlet"}, "in_ωB97M-V_eV": {"adiabatic ionisation energy": 9.74, "adiabatic electron affinity": 0.05}}], "thresholds": [{"bond dissociation energy at 0 K": "HfCpMe → HfCp + CH3", "eV": {"ωB97M-V": 3.14, "PBE0-D3(BJ)": 3.07, "r²SCAN-D4": 3.0, "B2GP-PLYP-D3(BJ)": 3.08, "CCSD(T)": 2.95}, "agreement": "They agree on its sign, and span 0.19 eV (6% of ωB97M-V's).", "of_which_eV": {"zero-point": -0.1, "spin–orbit": -0.07}}, {"dissociative ionisation": "e⁻ + HfCpMe → HfCp⁺ + CH3 + 2 e⁻", "eV": {"ωB97M-V": 9.11, "PBE0-D3(BJ)": 8.97, "r²SCAN-D4": 8.9, "B2GP-PLYP-D3(BJ)": 9.02, "CCSD(T)": 9.11}, "agreement": "They agree on its sign, and span 0.21 eV (2% of ωB97M-V's).", "of_which_eV": {"zero-point": -0.07, "spin–orbit": 0.0}, "dissociation_energy_of_HfCpMe⁺_into_these_in_ωB97M-V_eV": 3.02}, {"dissociative ionisation": "e⁻ + HfCpMe → HfCp + CH3⁺ + 2 e⁻", "eV": {"ωB97M-V": 12.87, "PBE0-D3(BJ)": 13.06, "r²SCAN-D4": 13.15, "B2GP-PLYP-D3(BJ)": 12.86, "CCSD(T)": 12.75}, "agreement": "They agree on its sign, and span 0.40 eV (3% of ωB97M-V's).", "of_which_eV": {"zero-point": -0.05, "spin–orbit": -0.07}, "dissociation_energy_of_HfCpMe⁺_into_these_in_ωB97M-V_eV": 6.78}, {"dissociative attachment": "e⁻ + HfCpMe → HfCp⁻ + CH3", "eV": {"ωB97M-V": 2.91, "PBE0-D3(BJ)": 2.58, "r²SCAN-D4": 2.46, "B2GP-PLYP-D3(BJ)": 2.79, "CCSD(T)": 2.55}, "agreement": "They agree on its sign, and span 0.45 eV (15% of ωB97M-V's).", "of_which_eV": {"zero-point": -0.15, "spin–orbit": 0.01}, "dissociation_energy_of_HfCpMe⁻_into_these_in_ωB97M-V_eV": 3.25}, {"dissociative attachment": "e⁻ + HfCpMe → HfCp + CH3⁻", "eV": {"ωB97M-V": 3.08, "PBE0-D3(BJ)": 3.14, "r²SCAN-D4": 3.13, "B2GP-PLYP-D3(BJ)": 3.13, "CCSD(T)": 2.89}, "agreement": "They agree on its sign, and span 0.25 eV (8% of ωB97M-V's).", "of_which_eV": {"zero-point": -0.13, "spin–orbit": -0.07}, "dissociation_energy_of_HfCpMe⁻_into_these_in_ωB97M-V_eV": 3.43}, {"ion pair": "e⁻ + HfCpMe → HfCp⁺ + CH3⁻ + e⁻", "eV": {"ωB97M-V": 9.05, "PBE0-D3(BJ)": 9.05, "r²SCAN-D4": 9.03, "B2GP-PLYP-D3(BJ)": 9.07, "CCSD(T)": 9.06}, "agreement": "They agree on its sign, and span 0.04 eV (0% of ωB97M-V's).", "of_which_eV": {"zero-point": -0.1, "spin–orbit": 0.0}}]}], "notes": ["In ωB97M-V the lowest dissociative ionisation here is e⁻ + HfCpMe → HfCp⁺ + CH3 + 2 e⁻, at 9.11 eV. It's the lowest in the other methods too.", "In ωB97M-V the lowest dissociative attachment here is e⁻ + HfCpMe → HfMe + Cp⁻, at 2.58 eV. Another is lower in PBE0-D3(BJ) and r²SCAN-D4."]}, "structures": [{"species": "HfCpMe", "spin": "singlet", "⟨S²⟩_in_ωB97M-V": 0.41, "spins_relaxed": ["singlet", "triplet"], "electronic_energies_of_other_low_spins_over_this_one_eV": {"triplet": {"ωB97M-V": 0.27, "PBE0-D3(BJ)": 0.05, "r²SCAN-D4": -0.01, "B2GP-PLYP-D3(BJ)": 0.14}}, "starts_relaxed": {"by the learned potential": 50, "by DFT": 4}, "in_ωB97X-D3(BJ)": {"parts": [{"part": "Hf", "count": 1, "Hirshfeld_charge_e": 0.37, "Hirshfeld_spin": 0.0}, {"part": "Cp", "count": 1, "distances_Å": {"Hf–C": [2.51, 2.521, 2.524, 2.543, 2.545]}, "Hirshfeld_charge_e": -0.1, "Hirshfeld_spin": 0.0}, {"part": "Me", "count": 1, "distances_Å": {"Hf–C": 2.225}, "Hirshfeld_charge_e": -0.26, "Hirshfeld_spin": 0.0}], "angles_degrees": {"C–Hf–Cp": [178]}, "zero_point_energy_eV": 3.182, "atoms_Å": "Hf 0.000 0.000 0.000; C -1.972 -0.945 1.297; C -2.488 -0.533 0.045; C -2.367 0.876 -0.038; C -1.775 1.337 1.166; C -1.531 0.208 1.992; H -1.925 -1.971 1.663; H -2.907 -1.187 -0.721; H -2.688 1.498 -0.875; H -1.568 2.376 1.423; H -1.097 0.227 2.992; C 2.036 -0.130 -0.887; H 2.155 -1.053 -1.488; H 2.258 0.721 -1.559; H 2.830 -0.146 -0.115"}}, {"species": "HfCpMe⁺", "spin": "doublet", "⟨S²⟩_in_ωB97M-V": 0.75, "starts_relaxed": {"by the learned potential": 18, "by DFT": 3}, "in_ωB97X-D3(BJ)": {"parts": [{"part": "Hf", "count": 1, "Hirshfeld_charge_e": 0.86, "Hirshfeld_spin": 0.87}, {"part": "Cp", "count": 1, "distances_Å": {"Hf–C": [2.386, 2.407, 2.409, 2.467, 2.468]}, "Hirshfeld_charge_e": 0.23, "Hirshfeld_spin": 0.11}, {"part": "Me", "count": 1, "distances_Å": {"Hf–C": 2.156}, "Hirshfeld_charge_e": -0.09, "Hirshfeld_spin": 0.02}], "angles_degrees": {"C–Hf–Cp": [114]}, "zero_point_energy_eV": 3.241, "atoms_Å": "Hf 0.000 0.000 0.000; C -2.055 0.746 -1.007; C -1.141 0.425 -2.052; C -0.063 1.354 -1.991; C -0.329 2.262 -0.931; C -1.554 1.888 -0.326; H -2.992 0.231 -0.792; H -1.251 -0.382 -2.775; H 0.799 1.384 -2.659; H 0.309 3.095 -0.631; H -2.028 2.381 0.525; C 0.214 -1.983 -0.819; H 0.773 -2.524 -0.021; H -0.731 -2.529 -0.983; H 0.816 -2.049 -1.741"}}, {"species": "HfCpMe⁻", "spin": "doublet", "⟨S²⟩_in_ωB97M-V": 0.76, "spins_relaxed": ["doublet", "quartet"], "electronic_energies_of_other_low_spins_over_this_one_eV": {"quartet": {"ωB97M-V": 0.59, "PBE0-D3(BJ)": 0.27, "r²SCAN-D4": 0.23, "B2GP-PLYP-D3(BJ)": 0.51}}, "starts_relaxed": {"by the learned potential": 36, "by DFT": 6}, "in_ωB97X-D3(BJ)": {"parts": [{"part": "Hf", "count": 1, "Hirshfeld_charge_e": -0.01, "Hirshfeld_spin": 0.78}, {"part": "Cp", "count": 1, "distances_Å": {"Hf–C": [2.472, 2.486, 2.556, 2.579, 2.622]}, "Hirshfeld_charge_e": -0.55, "Hirshfeld_spin": 0.21}, {"part": "Me", "count": 1, "distances_Å": {"Hf–C": 2.26}, "Hirshfeld_charge_e": -0.44, "Hirshfeld_spin": 0.0}], "angles_degrees": {"C–Hf–Cp": [173]}, "zero_point_energy_eV": 3.127, "atoms_Å": "Hf 0.000 0.000 0.000; C -2.013 -0.923 1.323; C -2.583 -0.432 0.130; C -2.366 0.964 0.069; C -1.654 1.353 1.243; C -1.433 0.173 2.024; H -2.000 -1.966 1.640; H -3.058 -1.036 -0.644; H -2.687 1.624 -0.736; H -1.397 2.373 1.529; H -0.964 0.128 3.007; C 2.123 -0.033 -0.773; H 2.422 -1.094 -0.925; H 2.174 0.470 -1.762; H 2.873 0.439 -0.107"}}], "notes_on_the_results": {"doubts": ["ωB97M-V is 0.35 eV from CCSD(T) for e⁻ + HfCpMe → HfCp⁻ + CH3, so the main value is unsure.", "In ωB97M-V, HfCpMe is a mixture of spins (⟨S²⟩ is 0.41, against 0.00 for a pure singlet), and no energy is corrected for that.", "In the reference determinant of B2GP-PLYP-D3(BJ), HfCpMe⁻ is a mixture of spins (⟨S²⟩ is 0.98, against 0.75 for a pure doublet), which makes B2GP-PLYP-D3(BJ) less sure.", "In ωB97M-V, HfMe⁺ is a mixture of spins (⟨S²⟩ is 0.33, against 0.00 for a pure singlet), and no energy is corrected for that.", "In the reference determinant of CCSD(T), HfCp is a mixture of spins (⟨S²⟩ is 0.97, against 0.75 for a pure doublet), which makes CCSD(T) and B2GP-PLYP-D3(BJ) less sure.", "The methods disagree on the spin of HfCp⁺: the triplet is lower in PBE0-D3(BJ) and r²SCAN-D4, by up to 0.08 eV. The relaxed HfCp⁺ is taken as the singlet in every method.", "In ωB97M-V, HfCp⁺ is a mixture of spins (⟨S²⟩ is 0.61, against 0.00 for a pure singlet), and no energy is corrected for that.", "In the reference determinant of CCSD(T), HfCp⁻ is a mixture of spins (⟨S²⟩ is 2.22, against 2.00 for a pure triplet), which makes CCSD(T) and B2GP-PLYP-D3(BJ) less sure.", "In the reference determinant of B2GP-PLYP-D3(BJ), HfCpMe⁻ at the neutral's structure is a mixture of spins (⟨S²⟩ is 0.99, against 0.75 for a pure doublet), which makes B2GP-PLYP-D3(BJ) less sure.", "In ωB97M-V, HfCpMe at the anion's structure is a mixture of spins (⟨S²⟩ is 0.47, against 0.00 for a pure singlet), and no energy is corrected for that."]}, "run_times": ["search over shapes, conformers and spins, with the learned potential OrbMol-v2, 2 runs (11 to 15 atoms): 37 to 79 s each on 4 vCPUs (AMD EPYC).", "ωB97X-D3(BJ) relaxations of a neutral species, with its vibrations, and its single points in four functionals and with spin–orbit coupling, and its ions at that structure, its Hartree–Fock orbitals and its dipole in small fields, in PySCF, 2 runs (11 to 15 atoms): 1,444 to 1,551 s each on 8 vCPUs (AMD EPYC).", "CCSD(T) in a quadruple-zeta basis, in PySCF, 12 runs (11 to 15 atoms): 1,171 to 8,481 s each on 16 vCPUs (AMD EPYC, Intel Xeon).", "search over the ions' shapes, conformers and spins, with the learned potential OrbMol-v2, 5 runs (4 to 15 atoms): 20 to 55 s each on 4 vCPUs (AMD EPYC).", "ωB97X-D3(BJ) relaxations of a cation, with its vibrations, and its single points in four functionals and with spin–orbit coupling, in PySCF, 2 runs (11 to 15 atoms): 888 to 960 s each on 8 vCPUs (AMD EPYC).", "ωB97X-D3(BJ) relaxations of an anion, with its vibrations, and its single points in four functionals and with spin–orbit coupling, in PySCF, 2 runs (11 to 15 atoms): 1,619 to 2,375 s each on 8 vCPUs (AMD EPYC).", "ωB97X-D3(BJ) relaxations of a neutral species, with its vibrations, and its single points in four functionals and with spin–orbit coupling, and its ions at that structure, its Hartree–Fock orbitals and its dipole in small fields, in PySCF, 3 runs (4 to 10 atoms): 35 to 586 s each on 4 vCPUs (AMD EPYC).", "CCSD(T) in a quadruple-zeta basis, in PySCF, 6 runs (4 to 5 atoms): 9 to 417 s each on 4 vCPUs (AMD EPYC).", "ωB97X-D3(BJ) relaxations of a cation, with its vibrations, and its single points in four functionals and with spin–orbit coupling, in PySCF, 3 runs (4 to 10 atoms): 17 to 537 s each on 4 vCPUs (AMD EPYC).", "ωB97X-D3(BJ) relaxations of an anion, with its vibrations, and its single points in four functionals and with spin–orbit coupling, in PySCF, 3 runs (4 to 10 atoms): 29 to 650 s each on 4 vCPUs (AMD EPYC).", "CCSD(T) in a quadruple-zeta basis, in PySCF, 3 runs (10 atoms): 145 to 487 s each on 8 vCPUs (AMD EPYC, Intel Xeon).", "a repeat of two charges' ωB97M-V single points, for the orbital between them, in PySCF, 3 runs (15 atoms): 126 to 165 s each on 8 vCPUs (AMD EPYC)."]}